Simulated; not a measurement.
{"formula": "Pd8Si2Sb", "space_group": "C2/m", "property": "relaxed structure and formation energy", "method": {"name": "r²SCAN", "program": "dft", "known_error": "On alloys and other crystals with few anions or none in our tests, it missed measured formation enthalpies by 0.05 eV per atom and volumes by 1.5% on average. Its competing phases and elements may have used any of our builds. Put on one zero, their energies agreed within 0.13 meV per atom in nine of ten, but about one magnetic run in fifty ended in another state."}, "notes": ["A learned potential took the relaxation's first steps, and DFT finished it. No distortion of lower symmetry was looked for, except any that an order of spins or orbitals brings, so the crystal may be unstable against one.", "The values with spin–orbit coupling rest on a further run, with no atom moved. All the others leave it out.", "The hull is built from a list of measured and predicted phases of these elements, in the same method. Most of those were relaxed by a learned potential and then loosely by DFT, which in a few left the potential's cell as it was.", "In our tests the cohesive energies of 22 transition metals missed by 0.4 eV per atom on average, and a compound carries its elements' errors in proportion.", "The states at the Fermi level are averaged over about 0.1 eV.", "A label such as Pd1 counts that element's sites, in the structure's order.", "The formation energy is relative to fcc Pd (ferromagnetic in r²SCAN, unlike the real metal; the moments lower that metal by about 10 meV per Pd atom), diamond Si and rhombohedral Sb.", "Our list of phases has no other structure of this formula, so none was compared."], "values": {"formation_energy_eV_per_atom": -0.561, "energy_above_hull_meV_per_atom": 8, "cohesive_energy_eV_per_atom": 4.62, "band_gap_eV": 0.0, "states_at_fermi_level_per_eV_per_atom": 0.38, "unenhanced_sommerfeld_coefficient_mJ_per_K2_per_mol_of_atoms": 0.91, "density_g_per_cm3": 10.16, "volume_Å3_per_atom": 15.29, "magnetic_order": "none", "formation_energy_with_spin_orbit_eV_per_atom": -0.555, "band_gap_with_spin_orbit_eV": 0.0, "states_at_fermi_level_with_spin_orbit_per_eV_per_atom": 0.39, "dimensions_of_bonding": 3, "is_polar": false, "nearest_neighbours_Å": {"Pd–Si": 2.39, "Pd–Sb": 2.66}, "neighbours": {"Pd1": "2 Si at 2.50 Å (103° apart), 1 Sb at 2.77 Å and 9 Pd at 2.78 to 2.95 Å", "Pd2": "3 Si (1 at 2.40 and 2 at 2.60 Å), 1 Sb at 2.73 Å and 8 Pd at 2.81 to 2.88 Å [distorted cuboctahedron]", "Pd3": "3 Si (1 at 2.39 and 2 at 2.57 Å) and 8 Pd at 2.85 to 2.98 Å", "Pd4": "1 Si at 2.40 Å, 2 Sb at 2.66 Å and 7 Pd at 2.78 to 2.92 Å", "Si": "9 Pd at 2.39 to 2.60 Å", "Sb": "8 Pd (4 at 2.66, 2 at 2.73 and 2 at 2.77 Å) [distorted cube]"}, "shortest_distances_of_other_pairs_Å": {"Si–Si": 3.91, "Sb–Sb": 3.91}, "lowest_mixture_of_other_formulas": [{"formula": "Pd3Si", "space_group": "Pnma", "share_of_atoms": 0.485, "formation_energy_eV_per_atom": -0.608, "structure_is_from": "the Materials Project"}, {"formula": "Pd8Sb3", "space_group": "R-3c", "share_of_atoms": 0.333, "formation_energy_eV_per_atom": -0.45, "structure_is_from": "the Materials Project"}, {"formula": "Pd2Si", "space_group": "P-62m", "share_of_atoms": 0.182, "formation_energy_eV_per_atom": -0.683, "structure_is_from": "the Materials Project"}], "energy_above_that_mixture_meV_per_atom": 8}, "structure": {"cell": {"a": 14.84, "b": 3.911, "c": 6.175, "beta": 110.16}, "sites": [["Pd", "4i", 0.0952, 0, 0.4736], ["Pd", "4i", 0.1769, 0, 0.9571], ["Pd", "4i", 0.2992, 0, 0.685], ["Pd", "4i", 0.4632, 0, 0.2486], ["Si", "4i", 0.312, 0, 0.3093], ["Sb", "2a", 0, 0, 0]], "relaxed_in": "r²SCAN", "before_relaxation": {"source": "a calculated one from the Alexandria database", "space_group": "C2/m", "cell": {"a": 14.889, "b": 3.966, "c": 6.23, "beta": 110.56}, "sites": [["Pd", "4i", 0.0954, 0, 0.4735], ["Pd", "4i", 0.1772, 0, 0.9566], ["Pd", "4i", 0.3013, 0, 0.6883], ["Pd", "4i", 0.4632, 0, 0.2468], ["Si", "4i", 0.3119, 0, 0.3111], ["Sb", "2a", 0, 0, 0]]}}, "notes_on_the_results": {"notes": ["The relaxed crystal is itself among the listed phases, one from Alexandria.", "No lower state came from starting with parallel spins."]}, "run_times": {"relaxation_and_ground_state": ["The learned potential PET-MAD, first guess at the structure, which DFT may not use (11 atoms): 13 s on 4 vCPUs (AMD EPYC).", "r²SCAN single point, 2 runs (11 atoms): 15 s (200 k-points, light settings) and 19 s (60 k-points, spin-polarised) on 4 vCPUs (AMD EPYC).", "r²SCAN single point, 3 runs (11 atoms): from 10 s (200 k-points, spin-polarised, light settings) to 14 s (560 k-points) on 16 vCPUs (AMD EPYC), summing to 36 s.", "r²SCAN relaxation, 2 runs (11 atoms, 5 steps): 13 s (240 k-points) and 24 s (560 k-points) on 16 vCPUs (AMD EPYC).", "r²SCAN single point with band energies (11 atoms, 300 k-points, bands at 372 k-points): 21 s on 16 vCPUs (AMD EPYC).", "r²SCAN single point with density of states (11 atoms, 135 k-points, 1,080-point k-mesh for the density of states): 12 s on 16 vCPUs (AMD EPYC).", "r²SCAN+SOC single point with density of states (11 atoms, 135 k-points, 1,080-point k-mesh for the density of states): 50 s on 16 vCPUs (AMD EPYC).", "Together these used 45 vCPU-minutes."]}}